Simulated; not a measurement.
{"formula": "TmCu2Ge2", "space_group": "I4/mmm", "property": "orbital make-up of the electronic states", "method": {"name": "r²SCAN, with Löwdin's projections of the states", "program": "our DFT code", "known_error": "In our tests on 61 crystals, our DFT code and VASP agreed within 0.05 eV on a centre and 1 point on a share nine times in ten, but another choice of orbitals often changes a share by 10 to 60% of itself, and typically moves a centre by 0.1 eV, or by 0.3 for an early metal's d and 0.7 for a metal's p."}, "notes": ["Our DFT code projects the states on free atoms' orbitals, made orthogonal by Löwdin's method, and our own script averages over energy, so counts and shares are approximate.", "A shell's centre is the mean energy of the middle 80% of its filled states, over all its element's atoms, and its marks are the means around their 10% and 90% points. Its count includes its share of the bonds, so a formally empty shell has one too.", "Energies are from the Fermi level, and states are counted down to −12 eV, or −17 for Tm 5d, Ge 4s and Ge 4p. A shell may have gaps between its marks, so its centre is a mean and needn't be a level. Weight in a distant band can pull a mark far out, and the centre too.", "Densities of states are of both spins, and are converged to about 5%, except beside narrow peaks and in dips. Those at the Fermi level are averaged over about 0.1 eV, so beside a steep edge they take in its tail.", "The rest of the states lies in shells that aren't named, such as most elements' outer s, or in no orbital, as between the atoms. Most metals' empty p shells aren't projected on, so their neighbours' counts and shares take in part of that weight.", "The d shell of Tm is wide enough to take in part of the neighbours' states, so its weight in the filled states and at the Fermi level can be too high.", "The remaining notes are on the crystal's structure and ground state.", "Tm is calculated as trivalent, with its 4f electrons held in the core, so their moment and levels are left out. Its PAW file is pslibrary's, regenerated with an added f projector that was set by agreement with VASP."], "caution": "The crystal's structure or ground state is in some doubt; see the notes after the results.", "values": {"filled_shells": {"Tm 5d": {"electrons_per_atom": 2.2, "centre_eV": -3.14, "lower_mark_eV": -9.1, "upper_mark_eV": -0.6}, "Cu 3d": {"electrons_per_atom": 9.7, "centre_eV": -3.74, "lower_mark_eV": -4.8, "upper_mark_eV": -2.5}, "Ge 4s": {"electrons_per_atom": 1.4, "centre_eV": -9.6, "lower_mark_eV": -11.6, "upper_mark_eV": -3.7}, "Ge 4p": {"electrons_per_atom": 3.3, "centre_eV": -3.79, "lower_mark_eV": -7.1, "upper_mark_eV": -1.1}}, "states_at_the_fermi_level_per_eV_per_atom": 0.19, "mean_states_per_eV_per_atom_in_ranges_from_the_fermi_level": {"−1.5 to 0 eV": 0.35, "−0.3 to 0 eV": 0.23, "0 to 0.3 eV": 0.18, "0 to 1.5 eV": 0.27}, "shares_at_the_fermi_level_percent": {"Ge 4p": 39, "Tm 5d": 35, "Cu 3d": 15, "Ge 4s": 3, "the rest": 8}, "states_at_the_fermi_level_per_eV_per_atom_of_its_element": {"Tm 5d": 0.34, "Cu 3d": 0.071, "Ge 4s": 0.015, "Ge 4p": 0.19}}, "structure": {"cell": {"a": 3.984, "c": 10.262}, "sites": [["Tm", "2a", 0, 0, 0], ["Cu", "4d", 0, 0.5, 0.25], ["Ge", "4e", 0, 0, 0.382]], "relaxed_in": "r²SCAN", "starting_structure": "a calculated one from the Materials Project"}, "ground_state": {"method": "r²SCAN", "program": "our DFT code", "energy_above_hull_meV_per_atom": 0, "magnetic_order_without_4f_moments": "none"}, "notes_on_the_results": {"notes": ["Within 1.5 eV of the Fermi level the density of states, per eV and atom and averaged over about 0.1 eV, is highest (0.59) at −1.45 eV. Within 1.5 eV of the Fermi level it is lowest (0.16) at +0.45 eV.", "The remaining notes are on the crystal's structure and ground state.", "Learned potentials relaxed some other structures of this formula and put them higher, and DFT didn't calculate them, so one may still be lower."]}, "run_times": {"this_property": ["Our DFT code, r²SCAN single point with density of states (5 atoms, 10×10×10 k-mesh, 18×18×18 k-mesh for the density of states): 33 s on 4 vCPUs (AMD EPYC)."]}}